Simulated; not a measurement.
{"formula": "C6H18CaN2O7", "space_group": "C2/c", "property": "electric field gradients and quadrupole couplings", "method": {"name": "r²SCAN+rVV10", "program": "dft", "known_error": "In our tests on 74 crystals, 83 quadrupole couplings of various elements lay typically 10% from the measured ones, and within 25% four times in five, though small ones can be far off."}, "notes": ["The gradients are for atoms at rest. Vzz is the tensor's principal value of largest size. A coupling is the size of eQVzz/h, for the isotope's tabulated quadrupole moment Q (Stone, IAEA, INDC(NDS)-0833, 2021). A site's number counts its element's sites in the structure's order.", "Our tests had no ²H, and no ¹⁴N in a molecule. Where water or a CH₃, NH₃ or NH₄ group turns, a measured coupling is an average, and can be far smaller.", "The remaining notes are on the crystal's structure and ground state.", "In a crystal of molecules, the gap in r²SCAN+rVV10 was typically 35 to 45% narrower than by G₀W₀ in our tests."], "caution": "Some of these results are doubtful; see the notes after them.", "values": {"sites": {"Ca": {"Vzz_1e21_V_per_m2": 0.9, "asymmetry": 0.15, "isotope": "43Ca", "quadrupole_coupling_size_MHz": 0.889, "highest_NQR_line_MHz": 0.19}, "C1": {"Vzz_1e21_V_per_m2": 4.28, "asymmetry": 0.42}, "C2": {"Vzz_1e21_V_per_m2": 2.05, "asymmetry": 0.29}, "C3": {"Vzz_1e21_V_per_m2": 1.11, "asymmetry": 0.27}, "O1": {"Vzz_1e21_V_per_m2": -13.3, "asymmetry": 0.75, "isotope": "17O", "quadrupole_coupling_size_MHz": 8.23, "highest_NQR_line_MHz": 2.27}, "O2": {"Vzz_1e21_V_per_m2": -12.6, "asymmetry": 0.47, "isotope": "17O", "quadrupole_coupling_size_MHz": 7.79, "highest_NQR_line_MHz": 2.25}, "O3": {"Vzz_1e21_V_per_m2": -12.2, "asymmetry": 0.67, "isotope": "17O", "quadrupole_coupling_size_MHz": 7.56, "highest_NQR_line_MHz": 2.11}, "O4": {"Vzz_1e21_V_per_m2": -13.4, "asymmetry": 0.81, "isotope": "17O", "quadrupole_coupling_size_MHz": 8.31, "highest_NQR_line_MHz": 2.27}, "N": {"Vzz_1e21_V_per_m2": -8.59, "asymmetry": 0.27, "Vzz_axis": "at 67° to the line to its nearest atom, an H", "isotope": "14N", "quadrupole_coupling_size_MHz": 4.25, "highest_NQR_line_MHz": 3.47}, "H1": {"Vzz_1e21_V_per_m2": 3.44, "asymmetry": 0.12, "isotope": "2H", "quadrupole_coupling_size_MHz": 0.238, "highest_NQR_line_MHz": 0.186}, "H2": {"Vzz_1e21_V_per_m2": 3.44, "asymmetry": 0.13, "isotope": "2H", "quadrupole_coupling_size_MHz": 0.237, "highest_NQR_line_MHz": 0.186}, "H3": {"Vzz_1e21_V_per_m2": 3.33, "asymmetry": 0.14, "isotope": "2H", "quadrupole_coupling_size_MHz": 0.23, "highest_NQR_line_MHz": 0.181}, "H4": {"Vzz_1e21_V_per_m2": 2.59, "asymmetry": 0.05, "isotope": "2H", "quadrupole_coupling_size_MHz": 0.179, "highest_NQR_line_MHz": 0.136}, "H5": {"Vzz_1e21_V_per_m2": 3.15, "asymmetry": 0.16, "isotope": "2H", "quadrupole_coupling_size_MHz": 0.218, "highest_NQR_line_MHz": 0.172}, "H6": {"Vzz_1e21_V_per_m2": 3.57, "asymmetry": 0.13, "isotope": "2H", "quadrupole_coupling_size_MHz": 0.247, "highest_NQR_line_MHz": 0.193}, "H7": {"Vzz_1e21_V_per_m2": 2.79, "asymmetry": 0.02, "isotope": "2H", "quadrupole_coupling_size_MHz": 0.193, "highest_NQR_line_MHz": 0.146}, "H8": {"Vzz_1e21_V_per_m2": 2.71, "asymmetry": 0.03, "isotope": "2H", "quadrupole_coupling_size_MHz": 0.187, "highest_NQR_line_MHz": 0.142}, "H9": {"Vzz_1e21_V_per_m2": 2.79, "asymmetry": 0.03, "isotope": "2H", "quadrupole_coupling_size_MHz": 0.193, "highest_NQR_line_MHz": 0.146}}}, "structure": {"cell": {"a": 13.879, "b": 6.384, "c": 13.573, "beta": 109.44}, "sites": [["Ca", "4e", 0, 0.2358, 0.25], ["C", "8f", 0.102, 0.0399, 0.605], ["C", "8f", 0.1367, 0.1765, 0.0825], ["C", "8f", 0.2472, 0.21, 0.1524], ["O", "4e", 0, 0.6015, 0.25], ["O", "8f", 0.0429, 0.0523, 0.6574], ["O", "8f", 0.1364, 0.1987, 0.5712], ["O", "8f", 0.1593, 0.2072, 0.3833], ["N", "8f", 0.0708, 0.3376, 0.1037], ["H", "8f", 0.0029, 0.3389, 0.0438], ["H", "8f", 0.0221, 0.3002, 0.7062], ["H", "8f", 0.1025, 0.4819, 0.1044], ["H", "8f", 0.1333, 0.1766, 0.0004], ["H", "8f", 0.1546, 0.1896, 0.4537], ["H", "8f", 0.2296, 0.2492, 0.3936], ["H", "8f", 0.202, 0.4045, 0.864], ["H", "8f", 0.2265, 0.1343, 0.8602], ["H", "8f", 0.2541, 0.1961, 0.2347]], "relaxed_in": "r²SCAN+rVV10", "starting_structure": "a measured one from the Crystallography Open Database"}, "ground_state": {"method": "r²SCAN+rVV10", "program": "dft", "energy_above_hull_meV_per_atom": 62, "magnetic_order": "none"}, "notes_on_the_results": {"notes": ["By Löwdin's projections, N's p orbital along the axis of Vzz holds 1.72 electrons, and the two across it 1.26 each on average. These counts move charge from anions to cations, so they compare only between sites with like neighbours, and to about 0.03 electron. In our tests such counts followed large changes of a gradient, but not always those of about 10%.", "Where the asymmetry is near 1, Vzz's sign and axis say little."]}, "run_times": {"this_property": ["r²SCAN+rVV10 single point with electric field gradients (68 atoms, 72 k-points): 25 s on 16 vCPUs (Intel Xeon).", "r²SCAN+rVV10 single point (68 atoms, 72 k-points): 37 s on 16 vCPUs (Intel Xeon).", "Together these used 17 vCPU-minutes."]}}